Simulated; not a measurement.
{"formula": "CrCo2Zn2", "space_group": "I4/mmm", "property": "electric field gradients and quadrupole couplings", "method": {"name": "r²SCAN", "program": "dft", "known_error": "In our tests on 74 crystals, none a known magnet or with a U, 83 quadrupole couplings lay typically 10% from the measured ones, but small ones can be far off, and in four salts with nearly degenerate d orbitals Fe's Mössbauer splittings were mostly 1.6 to 3 times too large."}, "notes": ["The gradients are for atoms at rest. Vzz is the tensor's principal value of largest size. A coupling is the size of eQVzz/h, for the isotope's tabulated quadrupole moment Q (Stone, IAEA, INDC(NDS)-0833, 2021).", "The gradients are those of the magnetic state, whose order, uneven filling of the orbitals or slight distortion can give a site a gradient or an asymmetry that the structure's symmetry forbids. Where it makes a site's atoms differ, the largest is given. An NQR line leaves out the hyperfine field of that order, which would split it.", "The remaining notes are on the crystal's structure and ground state.", "r²SCAN puts the magnetic metals Cr, Fe and Co too low in energy beside many of their compounds, so one that has been made can seem unstable, most of all where that element is among its competing phases.", "r²SCAN can give a metal moments that are too large, or that the real one lacks, and can choose the wrong order."], "caution": "Some of these results are doubtful; see the notes after them.", "values": {"sites": {"Cr": {"Vzz_1e21_V_per_m2": 2.19, "asymmetry": 0.0, "isotope": "53Cr", "quadrupole_coupling_size_MHz": 7.95, "highest_NQR_line_MHz": 3.98}, "Co": {"Vzz_1e21_V_per_m2": 2.12, "asymmetry": 0.0, "Vzz_axis": "along c (towards a neighbouring Co)", "isotope": "59Co", "quadrupole_coupling_size_MHz": 21.5, "highest_NQR_line_MHz": 4.61}, "Zn": {"Vzz_1e21_V_per_m2": -1.16, "asymmetry": 0.0, "isotope": "67Zn", "quadrupole_coupling_size_MHz": 3.41, "highest_NQR_line_MHz": 1.02}}}, "structure": {"cell": {"a": 2.872, "c": 14.521}, "sites": [["Cr", "2a", 0, 0, 0], ["Co", "4e", 0, 0, 0.4075], ["Zn", "4e", 0, 0, 0.1916]], "relaxed_in": "r²SCAN", "starting_structure": "a calculated one from the Alexandria database"}, "ground_state": {"method": "r²SCAN", "program": "dft", "energy_above_hull_meV_per_atom": 133, "magnetic_order": "antiferromagnetic"}, "notes_on_the_results": {"notes": ["By Löwdin's projections, Co's d orbitals hold 7.91 electrons, and dxy + dx²−y² − (dxz + dyz)/2 − dz² is +0.03, with z along the axis of Vzz. These counts move charge from anions to cations, so they compare only between sites with like neighbours, and to about 0.03 electron. A positive imbalance makes Vzz more positive, but uneven p orbitals, which aren't counted, often outweigh it.", "At Cr and Zn, a coarser mesh of k-points may change the gradient by up to a quarter, or by 0.04 × 10²¹ V/m² where it is small."]}, "run_times": {"this_property": ["r²SCAN single point with electric field gradients, 2 runs (10 atoms, spin-polarised): 38 s (1,452 k-points) and 2.2 min (3,136 k-points) on 16 vCPUs (AMD EPYC).", "r²SCAN single point (10 atoms, 864 k-points, spin-polarised): 23 s on 16 vCPUs (AMD EPYC).", "Together these used 51 vCPU-minutes."]}}